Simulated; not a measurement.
{"formula": "NaBiGeS3", "space_group": "P2_1/m", "property": "band gap", "method": {"name": "HSE06, without phonons or spin–orbit coupling, but for the values that name the coupling", "program": "dft", "known_error": "In our tests on 56 compounds of Tl, Pb or Bi, HSE06 without spin–orbit coupling missed the measured gap by 0.5 eV on average, and was usually too wide."}, "notes": ["HSE06's band edges were sought on its k-mesh, at points where the ground state's bands lie at or near their edges, and where its own levels pointed to a narrower gap. So a place that symmetry doesn't fix is usually taken from those bands, and is only rough.", "The change that spin–orbit coupling makes to the gap is from HSE06 made self-consistent with it.", "In our tests on 16 gaps under 4 eV, HSE06 with the coupling was 0.2 eV narrower than measured on average, and it can be 1 eV narrower in an ionic crystal.", "Coordinates of k are in the reciprocal axes of the conventional cell."], "structure": {"cell": {"a": 7.192, "b": 3.848, "c": 11.373, "beta": 105.83}, "sites": [["Na", "2e", 0.223, 0.25, 0.2566], ["Bi", "2e", 0.6434, 0.25, 0.153], ["Ge", "2e", 0.1489, 0.25, 0.5606], ["S", "2e", 0.0593, 0.25, 0.7424], ["S", "2e", 0.622, 0.25, 0.3906], ["S", "2e", 0.6386, 0.25, 0.8952]], "relaxed_in": "r²SCAN+rVV10", "starting_structure": "a calculated one from the Alexandria database"}, "values": {"band_gap_eV": 1.59, "gap_type": "indirect", "valence_top_at": "near k = (0.02, 0.14, −0.5)", "conduction_bottom_at": "near k = (0.14, 0, −0.32)", "least_direct_gap_eV": 1.88, "least_direct_gap_at": "near k = (0.03, 0, −0.15)", "band_gap_with_spin_orbit_eV": 1.28, "least_direct_gap_with_spin_orbit_eV": 1.57}, "ground_state": {"method": "r²SCAN+rVV10", "program": "dft", "energy_above_hull_meV_per_atom": 82, "band_gap_eV": 1.23, "band_gap_with_spin_orbit_eV": 0.97, "magnetic_order": "none"}, "notes_on_the_results": {"notes": ["At their nearest, the two edges' k-points lie 0.28 Å⁻¹ apart."]}, "run_times": {"this_property": ["HSE06 single point with band energies, 2 runs (12 atoms, bands at 5 k-points): 20 s (18 k-points) and 25 s (48 k-points) on 16 vCPUs (Intel Xeon).", "HSE06+SOC single point with band energies (12 atoms, 18 k-points, bands at 5 k-points): 1.9 min on 16 vCPUs (Intel Xeon).", "Together these used 43 vCPU-minutes."]}}